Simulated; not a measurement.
{"formula": "NiNF", "space_group": "P-3m1", "property": "dielectric response", "method": {"name": "r²SCAN+rVV10 finite displacements for the vibrations and the Born charges, by forces and Berry phases, and HSE06 perturbation theory for the electronic permittivity, at 0 K, in its magnetic order", "program": "dft", "known_error": "In our tests of this method on magnetic insulators in which HSE06 gave a value, most of them with a U, the electronic permittivity was typically 5% from the measured one (12 crystals, whose mean errors reached 10%), and the static one typically 7% (15, many measured at room temperature, whose mean errors reached 21%), but no tested crystal was made of layers or chains."}, "notes": ["Perturbation theory here doesn't take r²SCAN with spin, so the electronic permittivity is HSE06's, on the same structure.", "The indices and the reflectance, at normal incidence, hold well below the gap and above the vibrations, and the polarisability is by Clausius and Mossotti's relation. A single permittivity is a mean over directions, and the single index and the reflectance follow from the mean electronic permittivity. The principal indices are listed lowest first, and the birefringence is their spread.", "Tensors have x along a and y in the plane of a and b, and a Born tensor is that of the atom at its site's listed position, with a row for each direction of the field.", "The listed frequencies are harmonic, at Γ and transverse, with each degenerate set given once. Stability away from Γ wasn't calculated.", "The remaining notes are on the crystal's structure and ground state.", "Without a U, the gap in r²SCAN+rVV10 of a compound with moments on an open d shell can be several times too narrow.", "r²SCAN+rVV10 can choose the wrong magnetic order, or give one to a crystal that really has none."], "caution": "Some of these results are doubtful; see the notes after them.", "structure": {"cell": {"a": 2.982, "c": 7.611}, "sites": [["Ni", "2d", "1/3", "2/3", 0.2142], ["N", "2c", 0, 0, 0.082], ["F", "2d", "1/3", "2/3", 0.6471]], "relaxed_in": "r²SCAN+rVV10", "starting_structure": "a calculated one from the Alexandria database"}, "values": {"static_permittivity": 6.83, "electronic_permittivity": 4.51, "ionic_permittivity": 2.32, "refractive_index": 2.12, "principal_refractive_indices": [1.858, 2.245, 2.245], "birefringence": 0.386, "reflectance_below_the_gap": 0.129, "electronic_polarisability_Å3_per_formula_unit": 3.77, "static_permittivity_tensor": [[7.96, 0, 0], [0, 7.96, 0], [0, 0, 4.57]], "electronic_permittivity_tensor": [[5.04, 0, 0], [0, 5.04, 0], [0, 0, 3.45]], "born_charges_e": [{"site": "Ni", "mean": 1.65, "tensor": [[1.81, 0, 0], [0, 1.81, 0], [0, 0, 1.33]]}, {"site": "N", "mean": -0.29, "tensor": [[-0.37, 0, 0], [0, -0.37, 0], [0, 0, -0.15]]}, {"site": "F", "mean": -1.36, "tensor": [[-1.45, 0, 0], [0, -1.45, 0], [0, 0, -1.18]]}], "infrared_active_frequencies_cm-1": [284, 388, 425, 503], "permittivity_that_each_adds": [1.54, 0.35, 0.4, 0.02], "other_optical_frequencies_cm-1": [113, 210, 311, 458, 593, 1474], "highest_polar_longitudinal_frequency_cm-1": 511}, "ground_state": {"method": "r²SCAN+rVV10", "program": "dft", "energy_above_hull_meV_per_atom": 152, "magnetic_order": "ferromagnetic", "kind_of_order_is_decided_in_this_method": false}, "notes_on_the_results": {"notes": ["Of the 2.32 that the ions add to the mean permittivity, 1.54 comes from the vibration at 284 cm⁻¹ (kinetic energy 77% F, 13% N and 10% Ni), 0.40 from that at 425 cm⁻¹ (72% N and 26% Ni) and 0.35 from that at 388 cm⁻¹ (79% F and 18% Ni). The polar vibrations' mean frequency, weighted by what each adds and taken over inverse squares, is 312 cm⁻¹.", "The lowest optical vibration's kinetic energy is 70% Ni and 26% F, and the highest one's 100% N.", "Where the gap without exact exchange is narrow or closed, as it is here, HSE06's electronic permittivity can be far off.", "Whether it has a gap depends on its magnetic state, since it is a metal in at least one other that was tried.", "The structure's symmetry forbids piezoelectricity.", "A comparison in PBEsol, with a U of 6.2 eV on Ni, without dispersion forces, on the crystal relaxed again, gave no result. In PBEsol+U the crystal has no gap, so it screens a steady field completely. That relaxation, and any run in PBEsol with phonons or Berry phases, count in this record's times, but not in its values.", "The remaining notes are on the crystal's structure and ground state.", "The magnetic order is undecided, since the lowest states are too close to rank with confidence.", "The gap depends on the order: in r²SCAN+rVV10 and on the same k-points, another state, with opposed spins and no net moment, has a gap that is 0.08 eV wider."]}, "run_times": {"this_property": ["r²SCAN+rVV10 finite-difference Γ-point phonons with their ground state (6 atoms, 735 k-points, spin-polarised): 40 s on 16 vCPUs (Intel Xeon).", "r²SCAN+rVV10 single point with Berry-phase polarisation (6 atoms, 845 k-points, spin-polarised): 11 s on 4 vCPUs (Intel Xeon).", "r²SCAN+rVV10 single point with Berry-phase polarisation, 6 runs (6 atoms, 845 k-points, spin-polarised): 11 to 19 s each on 16 vCPUs (Intel Xeon), summing to 78 s.", "HSE06 single point (6 atoms, 144 k-points, spin-polarised): 17 s on 16 vCPUs (Intel Xeon).", "HSE06 DFPT permittivity and Born charges with their ground state (6 atoms, 144 k-points, further k-points of its own for the field's response, spin-polarised): 2.2 min on 16 vCPUs (Intel Xeon).", "PBEsol+U single point, 4 runs (6 atoms, spin-polarised): from 3 s (72 k-points, light settings) to 6 s (144 k-points) on 4 vCPUs, summing to 17 s.", "PBEsol+U search for the lowest filling of the orbitals, 2 runs (6 atoms, 50 k-points, spin-polarised, light settings): 2 to 3 s each on 4 vCPUs.", "PBEsol+U relaxation, 2 runs (6 atoms, spin-polarised): 12 s (576 k-points, 6 steps) and 21 s (735 k-points, 11 steps) on 4 vCPUs (AMD EPYC).", "PBEsol+U relaxation (6 atoms, 1,536 k-points, spin-polarised, 6 steps): 10 s on 16 vCPUs (Intel Xeon).", "PBEsol+U single point with band energies, 2 runs (6 atoms, 1,536 k-points, spin-polarised): 12 s (bands at 390 k-points) and 12 s (bands at 1,124 k-points) on 16 vCPUs (Intel Xeon).", "PBEsol+U single point with band energies, 2 runs (6 atoms, 1,536 k-points, spin-polarised): 14 s (bands at 26 k-points) and 15 s (bands at 37 k-points) on 4 vCPUs (Intel Xeon).", "Together these used 86 vCPU-minutes."]}}